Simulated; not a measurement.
{"formula": "CuS", "space_group": "P6_3/mmc", "property": "relaxed structure and ground state", "method": {"name": "PBEsol", "program": "VASP 6.6.1", "in_general": "The crystal is relaxed with density functional theory in VASP, a plane-wave PAW code, using PBEsol, a GGA functional, with spin. DFT starts from a learned potential's guess (PET-MAD or PET-OMat) where that lies near the starting structure, and from the starting structure too where the guess goes far. A few collinear magnetic orders are tried wherever a moment survives, and the relaxation keeps the starting symmetry unless such an order lowers it. All this is at 0 K, for perfectly ordered crystals, without zero-point energy, spin–orbit coupling, a Hubbard U or long-range dispersion forces. VASP gives the energies, forces and stresses, and our own optimiser moves the atoms and the cell, with the stress corrected for the finite cutoff."}, "values": {"volume_Å3_per_atom": 16.38, "density_g_per_cm3": 4.85, "formation_energy_eV_per_atom": -0.231, "band_gap_eV": 0.0, "magnetic_order": "none"}, "structure": {"cell": {"a": 3.743, "c": 16.206}, "sites": [["Cu", "2c", "1/3", "2/3", 0.25], ["Cu", "4f", "1/3", "2/3", 0.6073], ["S", "2d", "1/3", "2/3", 0.75], ["S", "4e", 0, 0, 0.0649]], "relaxed_in": "PBEsol", "starting_structure": "a measured one from the Crystallography Open Database", "before_relaxation": {"space_group": "P6_3/mmc", "cell": {"a": 3.796, "c": 16.382}, "sites": [["Cu", "2c", "1/3", "2/3", 0.25], ["Cu", "4f", "1/3", "2/3", 0.6072], ["S", "2d", "1/3", "2/3", 0.75], ["S", "4e", 0, 0, 0.0637]]}}, "measured": ["Measured at an unlisted temperature: a = 3.796 Å and c = 16.382 Å (Ohmasa et al., Mineralogical Journal, 1977; COD 9009723). The relaxed volume is 3.8% smaller. In the measured cell, the relaxed fractional coordinates put every atom within 0.02 Å of its measured place."], "notes_on_the_results": {"notes": ["Relaxed CuS: space group P6_3/mmc, 12 atoms in the primitive cell, 16.38 Å³ per atom, 4.85 g/cm³", "Neighbours: Cu1 has 3 S at 2.16 Å [CuS₃ trigonal plane]. Cu2 has 4 S (3 at 2.27 and 1 at 2.31 Å) [CuS₄ tetrahedron]. S1 has 5 Cu (3 at 2.16 and 2 at 2.31 Å). S2 has 1 S at 2.10 Å and 3 Cu at 2.27 Å. The shortest Cu–Cu distance is 3.16 Å.", "Formation energy: −0.231 eV per atom, from fcc Cu (space group Fm-3m) and orthorhombic S₈ (space group Fddd).", "Magnetism: no moments. No lower state came from starting with parallel spins.", "Band gap (PBEsol): none, so it is a metal. Its electrons could fill whole bands, but these overlap the next by at least 1.73 eV. The density of states at the Fermi level, averaged over about 0.1 eV, is 0.27 per eV per atom."]}, "run_times": {"this_calculation": ["VASP, PBEsol single point, 4 runs (12 atoms): from 20 s (162 k-points, light settings) to 60 s (162 k-points, spin-polarised, light settings) on 16 vCPUs, summing to 2.9 min.", "The learned potential PET-OMat, finite-difference Hessian to precondition DFT's relaxation (12 atoms): 10 s on 4 vCPUs (Intel Xeon).", "VASP, PBEsol relaxation (12 atoms, 128 k-points, 4 steps): 1.9 min on 16 vCPUs (AMD EPYC).", "VASP, PBEsol single point with band energies (12 atoms, 363 k-points, bands at 78 k-points): 98 s on 16 vCPUs (AMD EPYC).", "Together these used 1.7 vCPU-hours."]}}